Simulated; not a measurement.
{"formula": "Na3MoO4Cl", "space_group": "P4/nmm", "property": "the band gap in LAK, TASK, mTASK or HLE17, semilocal stand-ins for a hybrid", "method": {"name": "a meta-GGA made for gaps, starting from the crystal as relaxed in r²SCAN", "program": "VASP 6.6.1", "settings": {"functional": "HLE17"}, "run_in": "HLE17", "in_general": "Each meta-GGA is self-consistent on the ground state's structure and magnetic order, without spin–orbit coupling. Against measured gaps, our mean signed errors for s–p semiconductors and for insulators over 4.5 eV were: TASK +0.1 and −0.5 eV, mTASK +0.4 and +0.5, LAK −0.2 and −2.4, HLE17 −0.3 and −1.7, and r²SCAN −0.6 and −2.5. All were low for oxides with empty d shells, and TASK averaged −0.7 in oxides and fluorides. VASP gives the levels, and our own scripts find the band edges. Any check in GPAW calls Libxc through a wrapper of our own for LAK and HLE17, and makes some of its PAW files afresh.", "caveats": ["HLE17's authors scaled its exchange and correlation empirically, partly to match semiconductors' measured band gaps, and this crystal may have been among those used."]}, "values": {"band_gap_in_HLE17_in_eV": 4.36, "excess_of_the_least_direct_gap_over_the_band_gap_in_HLE17_in_eV": 0.03}, "structure": {"origin_choice": 2, "cell": {"a": 7.456, "c": 5.304}, "sites": [["Na", "2c", 0.25, 0.25, 0.3566], ["Na", "4d", 0, 0, 0], ["Mo", "2b", 0.75, 0.25, 0.5], ["O", "8i", 0.25, 0.5602, 0.299], ["Cl", "2c", 0.25, 0.25, 0.8415]], "relaxed_in": "r²SCAN", "starting_structure": "a measured one from the Crystallography Open Database"}, "notes_on_the_results": {"notes": ["Band gap in HLE17, by VASP, on the structure that r²SCAN gave: 4.36 eV, indirect, from A to Γ. The least direct gap is 4.38 eV, at Γ.", "Band gap in r²SCAN itself, by our DFT code in the ground state: 4.80 eV, indirect, from Z to Γ."]}, "run_times": {"this_calculation": ["VASP, HLE17 ground state and band-edge search (18 atoms, 45 k-points): 4.5 min on 16 vCPUs (AMD EPYC)."]}}